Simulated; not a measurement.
{"formula": "Li3Ni2RuO6", "space_group": "C2/m", "property": "band gap", "method": {"name": "HSE06, without phonons or spin–orbit coupling", "program": "dft", "known_error": "In our tests on 44 magnetic insulators of 3d metals, HSE06 missed the measured gap, mostly an edge of absorption, by 0.7 eV on average, and was usually too wide."}, "notes": ["Whether the gap is direct is judged in the zone of the magnetic cell, which is twice as large as the crystal's primitive cell and folds its bands.", "An atomic sphere holds only a third to three quarters of a 4d or 5d ion's spin.", "The remaining notes are on the crystal's structure and ground state.", "r²SCAN+U can choose the wrong magnetic order, or give one to a crystal that really has none."], "caution": "Some of these results are doubtful; see the notes after them.", "structure": {"cell": {"a": 5.123, "b": 8.864, "c": 5.071, "beta": 109.84}, "sites": [["Li", "2a", 0, 0, 0], ["Li", "4g", 0, 0.3313, 0], ["Ni", "4h", 0, 0.1667, 0.5], ["Ru", "2d", 0, 0.5, 0.5], ["O", "4i", 0.2591, 0, 0.7288], ["O", "8j", 0.2366, 0.341, 0.733]], "relaxed_in": "r²SCAN+U (U = 2.4 eV on Ni)", "starting_structure": "a calculated one from the Alexandria database"}, "values": {"band_gap_eV": 1.94, "gap_type": "indirect", "least_direct_gap_eV": 2.16, "sizes_of_the_largest_moments_within_atomic_spheres_μB": {"Ru": 1.71, "Ni": 1.66}}, "ground_state": {"method": "r²SCAN+U", "program": "dft", "energy_above_hull_meV_per_atom": 0, "band_gap_eV": 1.0, "magnetic_order": "antiferromagnetic"}, "notes_on_the_results": {"notes": ["HSE06 can hold up moments and open a false gap in a compound of a 4d or 5d metal that is really a metal, as many ruthenates and molybdates are.", "The remaining notes are on the crystal's structure and ground state.", "The ground state leaves out spin–orbit coupling, which is strong on Ru, and can change or remove the moments, and with them the order and any gap."]}, "run_times": {"this_property": ["HSE06 single point with band energies (24 atoms, 32 k-points, bands at 6 k-points, spin-polarised): 37 s on 16 vCPUs (AMD EPYC)."]}}